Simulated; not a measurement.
{"conductor": "Os (hcp)", "boundary": "(22-43)[1-100] symmetric tilt boundary", "disorientation_deg": 51, "series": ["The resistance of grain boundaries in Os (hcp): symmetric tilt about [1-100]", "The resistance of grain boundaries in Os (hcp): twins by 180° about the boundary's normal", "The resistance of the (22-43)[1-100] symmetric tilt boundary in hcp conductors"], "method": "Landauer transmission at zero bias between two semi-infinite perfect crystals, from plane-wave PAW DFT in our DFT code, in r²SCAN, PBEsol, LAK (the meta-GGA of Lebeda, Aschebrock and Kümmel) and PBEsol+SOC (with spin–orbit coupling), all on one structure. The junction's potential comes from a slab of 158 atoms, with about 15 Å or more of each crystal, k-points that span 38 Å or more, a Gaussian smearing of 0.1 eV and no search for lower electronic states. Each crystal's potential comes from a bulk run of its own. The plane waves fade out smoothly around 540 eV in r²SCAN, 330 eV in PBEsol, 570 eV in LAK and 330 eV in PBEsol+SOC. The conductance per area, G, is averaged over the electrons' energies at 300 K, with the atoms at rest, and is summed over 394 inequivalent k-points in r²SCAN, which the program refined. With G₁ and G₂ the perfect crystals' ballistic conductances, the specific resistance is 1/G − (1/G₁ + 1/G₂)/2, a formula that takes the arriving electrons' directions to be randomised. 1 fΩ m² is 10⁻¹⁵ Ω m². In r²SCAN, PBEsol, LAK and PBEsol+SOC we left out the program's second self-consistent run, at 300 K and on refined k-points.", "structure_found_by": "The clean boundary is flat, ordered and at 0 K. 858 trials on interatomic potentials, ranked by the learned potential PET-MAD, proposed its forms. r²SCAN relaxed the best in a periodic bicrystal, whose boundaries are about 13 Å apart, and this is the lowest that ended soundly, or the simplest that ties with it. It was then set between two perfect crystals at r²SCAN's lattice, which were held at the offset of that bicrystal's grains, and r²SCAN relaxed the 19 Å between them again, in a slab with about 7 Å or more of each.", "tests": "On 15 ordered grain boundaries in 11 conductors, 25 Å of each crystal in the slab changed the resistance by at most 0.5%. Relaxing a region about 10 Å thicker around each of those boundaries changed its resistance by at most 2%. As a second code, SIESTA with TBtrans repeated 200 of our smaller ordered boundaries in PBEsol, on the same structures and by the same formula. Of those, 95 had a guest, and 183 were drawn at random. It gave no result on 2 more. Our DFT code's whole resistance differed from SIESTA's by a median 1.3%, and by at most 20%.", "lab_check": "This method missed its lab check. As a share of what measured polycrystals show for each boundary crossed, which is itself uncertain by up to twofold, the median resistance of clean coincidence boundaries was about 90% in Al, 20% in Cu and 20% in Ni. Against less certain measurements it was about 50% in Au and 80% in Mo. Aluminium's coherent twin resisted 9 times as much as in its one measurement, in each of two programs. Earlier studies by this method missed too, as real boundaries in bulk metals resisted more than the calculated ones.", "results": {"r²SCAN": {"specific_resistance_fOhm_m2": 0.835, "conductance_per_fOhm_m2": 0.6291, "perfect_crystal's_ballistic_conductance_per_fOhm_m2": 1.33, "percent_of_channels_reflected": 52.6, "program's_estimate_of_the_k_sum's_error_in_the_conductance_percent": 0.8}, "PBEsol": {"specific_resistance_fOhm_m2": 0.821, "conductance_per_fOhm_m2": 0.6368, "perfect_crystal's_ballistic_conductance_per_fOhm_m2": 1.34, "percent_of_channels_reflected": 52.3, "program's_estimate_of_the_k_sum's_error_in_the_conductance_percent": 0.8}, "LAK": {"specific_resistance_fOhm_m2": 0.892, "conductance_per_fOhm_m2": 0.5985, "perfect_crystal's_ballistic_conductance_per_fOhm_m2": 1.28, "percent_of_channels_reflected": 53.4, "program's_estimate_of_the_k_sum's_error_in_the_conductance_percent": 0.7}, "PBEsol+SOC": {"specific_resistance_fOhm_m2": 0.877, "conductance_per_fOhm_m2": 0.6002, "perfect_crystal's_ballistic_conductance_per_fOhm_m2": 1.27, "percent_of_channels_reflected": 52.6, "program's_estimate_of_the_k_sum's_error_in_the_conductance_percent": 0.8}}, "range_across_methods_as_percent_of_their_mean": 8.2, "resistivity_that_one_such_boundary_across_a_line_every_10_nm_would_add_uOhm_cm": {"r²SCAN": 8.35, "PBEsol": 8.21, "LAK": 8.92, "PBEsol+SOC": 8.77}, "copper_calculated_likewise": {"boundary": "Σ5 (210)[001] symmetric tilt boundary", "specific_resistance_fOhm_m2": {"r²SCAN": 0.142, "PBEsol": 0.14, "LAK": 0.146}, "this_boundary's_over_that": {"r²SCAN": 5.9, "PBEsol": 5.9, "LAK": 6.1}}, "the_boundary": {"about": "In r²SCAN, for the clean boundary in the periodic bicrystal. A bond joins atoms within 3.28 Å. An atom is disturbed if its neighbours lie, as a root mean square, over a tenth of the shortest bond from their places in either grain.", "lattice_constants_A": [2.738, 2.738, 4.318], "energy_J_m2": 2.683, "excess_volume_A3_per_A2": 0.33, "repeat's_area_A2": 45.3, "the_boundary's_plane_is": "no mirror or glide plane", "disturbed_atoms_per_nm2": 30.9, "net_bonds_missing_per_nm2": 17.6, "shortest_distances_A": {"bicrystal": {"Os–Os": 2.4}, "bulk": {"Os–Os": 2.68}}}, "its_electrons": {"method": "r²SCAN", "percent_reflected_at_0.15_eV_below_the_Fermi_level_at_it_and_0.15_eV_above": [53, 53, 53], "least_and_most_Bader_charge_e": {"between_the_crystals": {"Os": [-0.05, 0.03]}, "in_the_lower_crystal": {"Os": 0.0}}}, "structure": {"repeat_in_the_plane_A": [[4.7424, 0.0, 0.0], [2.3712, 9.562, 0.0]], "lower_crystal": {"fills_the_heights_below_A": 3.377, "vectors_A": [[4.7424, 0.0, 0.0], [2.3712, 9.562, 0.0], [-2.3712, -4.487, 0.6181]], "atoms_A": [["Os", 0.383, 1.316, 6.313], ["Os", 1.963, 3.265, 5.386]]}, "atoms_between_A": [["Os", 1.963, 7.166, 3.541], ["Os", 0.383, 0.145, 3.846], ["Os", 4.333, 2.678, 4.145], ["Os", 5.125, 5.213, 4.456], ["Os", 4.335, 7.757, 4.776], ["Os", 2.757, 0.737, 5.086], ["Os", 1.963, 3.264, 5.387], ["Os", 2.753, 5.803, 5.694], ["Os", 6.706, 8.353, 6.014], ["Os", 0.386, 1.318, 6.316], ["Os", 4.334, 3.834, 6.607], ["Os", 5.126, 6.393, 6.924], ["Os", 4.33, 8.949, 7.249], ["Os", 2.755, 1.901, 7.579], ["Os", 1.959, 4.424, 7.843], ["Os", 2.749, 7.001, 8.156], ["Os", 6.709, 9.545, 8.496], ["Os", 5.131, 2.461, 8.827], ["Os", 4.323, 4.983, 9.02], ["Os", 5.128, 7.624, 9.364], ["Os", 1.962, 0.552, 9.823], ["Os", 2.792, 3.023, 10.119], ["Os", 1.933, 5.581, 10.232], ["Os", 2.736, 8.195, 10.611], ["Os", 4.328, 1.111, 11.162], ["Os", 5.164, 3.667, 11.221], ["Os", 4.286, 6.21, 11.301], ["Os", 5.064, 8.731, 12.013], ["Os", 1.958, 1.73, 12.485], ["Os", 2.795, 4.297, 12.509], ["Os", 1.926, 6.765, 12.567], ["Os", 4.374, 6.174, 13.696], ["Os", 5.167, 3.605, 13.779], ["Os", 4.316, 0.99, 13.824], ["Os", 2.822, 8.109, 14.475], ["Os", 1.959, 5.478, 14.798], ["Os", 2.81, 2.94, 14.86], ["Os", 2.017, 0.478, 15.157], ["Os", 5.186, 7.517, 15.694], ["Os", 4.349, 4.888, 15.982], ["Os", 5.155, 2.362, 16.16], ["Os", 6.721, 9.451, 16.537], ["Os", 2.789, 6.896, 16.88], ["Os", 1.988, 4.327, 17.176], ["Os", 2.774, 1.801, 17.411], ["Os", 4.353, 8.865, 17.77], ["Os", 5.16, 6.309, 18.084], ["Os", 4.357, 3.732, 18.39], ["Os", 0.408, 1.219, 18.692], ["Os", 6.734, 8.265, 19.012], ["Os", 2.778, 5.703, 19.326], ["Os", 1.991, 3.164, 19.621], ["Os", 2.781, 0.647, 19.93], ["Os", 4.36, 7.661, 20.233], ["Os", 5.155, 5.116, 20.554], ["Os", 4.357, 2.587, 20.866], ["Os", 0.408, 0.051, 21.172], ["Os", 1.99, 7.068, 21.477], ["Os", 2.778, 4.533, 21.786], ["Os", 1.988, 1.996, 22.097]], "upper_crystal": {"fills_the_heights_above_A": 22.253, "vectors_A": [[-4.7424, 0.0, 0.0], [-2.3712, -9.562, 0.0], [2.3712, 4.487, 0.6181]], "atoms_A": [["Os", 6.731, 8.246, 19.008], ["Os", 5.15, 6.297, 18.081]]}}, "run_times": ["r²SCAN relaxation between two leads, in our DFT code (106 atoms): 18 s on one H100.", "r²SCAN transmission in our DFT code (158 atoms): 256 s on one H100.", "PBEsol transmission in our DFT code (158 atoms): 214 s on one H100.", "LAK transmission in our DFT code (158 atoms): 282 s on one H100.", "PBEsol+SOC transmission in our DFT code (158 atoms): 1,194 s on one H100."]}